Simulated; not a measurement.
{"subject": "Segregation of P to the coincidence interface of Mo(110) with Si-terminated 3C-SiC(111)", "series": ["Guests at the coincidence interface of Mo(110) with Si-terminated 3C-SiC(111), in which the guest changes", "P at the interfaces of Mo (bcc), in which the other material or the faces that meet changes"], "method": "Plane-wave PAW r²SCAN, at a cutoff of 450 eV, with no spin–orbit coupling, zero-point energy or entropy. The periodic cell has 150 sites and one guest for every 0.84 nm² of the interface, 8.2 Å from its images. Its size is fixed, and its second interface, whose atoms are held, is 13.0 Å away across the Mo. The learned potential PET-MAD proposed forms at the interface from 70 starts. r²SCAN relaxed 8 of those forms, mostly the likeliest to be lowest. The perfect crystal, in a cell of 128 sites, was searched likewise. The starts had the guest both on sites and in holes, and an atom that it replaces goes to the perfect crystal. A guest beside a vacancy wasn't tried, and a large one may lie lower there. Nor was it tried on the sites of the SiC or inside that, where it may lie lower. Relaxations ran to 0.015 eV/Å, looser than the program's default, on 5 k-points with a Gaussian smearing of 0.25 eV. Each energy is a single point on 30 k-points, at a smearing of 0.15 eV, with a search for lower electronic states, extrapolated to no smearing. In those the program solves a few k-points and interpolates to the rest, which isn't its default, and the search's trials take a coarser mesh. The other cells' meshes are about as dense. The other methods are such single points on r²SCAN's lowest structures, scaled to their own volume of Mo: PBEsol (390 eV, lengths × 0.9932) and RPBE (390 eV, lengths × 1.008). Neighbours are an element's atoms up to 1.25 times as far as its nearest. A segregation energy is a form's energy less that of the guest's lowest form in the perfect crystal, so a negative one means that the interface binds it. Whether the guest would dissolve or precipitate isn't tested.", "known_errors": "In our tests on 6 cases at interfaces, twice the area moved the lowest segregation energy by 0.04 eV on average (8% of the mean size, and at most 0.11 eV), and the change in the work of separation by 0.07 eV on average (8% of the mean size, and at most 0.18 eV). Harder searches on other potentials found a form over 0.05 eV lower, in the bulk or at the interface, in none of 20 random cases, and on the faces in 4 of 20. None of those tests had a compound wire or SiO2. ", "lab_check": "Too few measurements could be compared to pass or fail our segregation energies at interfaces. Against the only one, a loosely measured enthalpy at Al's interface with Al₂O₃, r²SCAN bound the guest too weakly, by 57% of the measured size.", "clean_interface": {"method": "r²SCAN", "surface_cells_of_wire_and_partner": [6, 5], "angle_between_their_shortest_lattice_vectors_deg": 19.5, "wire_strain_percent": 0, "partner_principal_strains_percent": [2.3, 0.2], "wire_thickness_A": 13.0, "partner_thickness_A": 10.2, "wire_atoms_in_a_full_layer": 12, "wire_atoms_added_at_the_interface": -2, "wires_outer_layers": [{"atoms": 10, "spacing_from_the_partners_first_layer_A": 1.9}], "pairs_across_the_interface": {"Mo-C": {"shortest_A": 2.52, "within_2.76_A": {"pairs_per_nm2": 11.9, "mean_A": 2.53}}, "Mo-Si": {"shortest_A": 2.52, "within_3.18_A": {"pairs_per_nm2": 35.6, "mean_A": 2.62}}}, "work_of_separation_J_m2": 4.15, "parted_face": "The faces keep the interface's own arrangement or number of atoms, so they aren't both perfect.", "work_of_adhesion_against_a_perfect_face_J_m2": 3.71, "work_of_parting_one_layer_within_the_wire_J_m2": 5.89, "found_by": "learned potentials' searches over translations and the number of the wire's atoms, with the lowest forms relaxed in r²SCAN. The orientation and termination were chosen, and the interface was kept sharp."}, "in_the_perfect_crystal": [{"form": "in place of Mo", "r²SCAN": {"site_without_the_guest": {"neighbours": "14 Mo at a mean 2.91 Å", "Voronoi_volume_A3": 15.6}, "guest_to_neighbours_A": {"Mo": [2.72, 2.72, 2.72, 2.72, 2.72, 2.72, 2.72, 2.72, 3.14, 3.14, 3.14, 3.14, 3.14, 3.14]}, "guest_Voronoi_volume_A3": 15.5, "largest_move_of_the_host_A": 0.01, "guest_Bader_charge_e": -1.04, "guest_Hirshfeld_moment_muB": 0.0}, "PBEsol": {"guest_Hirshfeld_moment_muB": 0.0}, "RPBE": {"guest_Hirshfeld_moment_muB": 0.0}}], "at_the_interface": [{"form": "in place of Mo, 3.2 Å from the plane", "such_places_per_nm2": 2.37, "r²SCAN": {"site_without_the_guest": {"neighbours": "7 Mo at a mean 2.69 Å", "Voronoi_volume_A3": 16.3}, "guest_off_that_site_A": 0.44, "guest_to_neighbours_A": {"Mo": [2.33, 2.44, 2.47, 2.66, 2.7, 2.75, 2.75, 2.87]}, "guest_Voronoi_volume_A3": 14.3, "largest_move_of_the_host_A": 0.47, "guest_Bader_charge_e": -1.1, "guest_Hirshfeld_moment_muB": 0.0, "segregation_energy_eV": -1.27}, "PBEsol": {"guest_Hirshfeld_moment_muB": 0.0}, "RPBE": {"guest_Hirshfeld_moment_muB": 0.0}}, {"form": "in place of Mo, 3.2 Å from the plane", "such_places_per_nm2": 2.37, "r²SCAN": {"site_without_the_guest": {"neighbours": "7 Mo at a mean 2.70 Å", "Voronoi_volume_A3": 16.1}, "guest_off_that_site_A": 0.47, "guest_to_neighbours_A": {"Mo": [2.34, 2.45, 2.47, 2.65, 2.72, 2.73, 2.78, 2.86]}, "guest_Voronoi_volume_A3": 14.4, "largest_move_of_the_host_A": 0.42, "guest_Bader_charge_e": -1.08, "guest_Hirshfeld_moment_muB": 0.0, "segregation_energy_eV": -1.0}}, {"form": "in place of Mo, 1.3 Å from the plane", "such_places_per_nm2": 2.37, "r²SCAN": {"site_without_the_guest": {"neighbours": "3 Mo at a mean 2.71 Å, 1 C at a mean 2.53 Å and 3 Si at a mean 2.62 Å", "Voronoi_volume_A3": 16.5}, "guest_off_that_site_A": 1.03, "guest_to_neighbours_A": {"Mo": [2.36, 2.39, 2.45, 2.49, 2.59], "Si": [2.57, 3.02], "C": [3.13, 3.54, 3.9]}, "guest_Voronoi_volume_A3": 15.5, "largest_move_of_the_host_A": 0.24, "guest_Bader_charge_e": -0.95, "guest_Hirshfeld_moment_muB": 0.0, "segregation_energy_eV": -0.79}}, {"form": "interstitial, 1.4 Å from the plane", "such_places_per_nm2": 2.37, "r²SCAN": {"nearest_site_of_the_clean_cell_A": 1.77, "guest_to_neighbours_A": {"Mo": [2.37, 2.39, 2.39, 2.45, 2.51, 2.58], "Si": [2.92, 2.98, 3.01]}, "guest_Voronoi_volume_A3": 13.8, "largest_move_of_the_host_A": 0.72, "guest_Bader_charge_e": -0.97, "guest_Hirshfeld_moment_muB": 0.0, "segregation_energy_eV": -0.58}}, {"form": "interstitial, 1.3 Å from the plane", "such_places_per_nm2": 2.37, "r²SCAN": {"nearest_site_of_the_clean_cell_A": 1.73, "guest_to_neighbours_A": {"Si": [2.3], "Mo": [2.42, 2.43, 2.44, 2.51, 2.54, 2.59]}, "guest_Voronoi_volume_A3": 13.9, "largest_move_of_the_host_A": 0.73, "guest_Bader_charge_e": -1.35, "guest_Hirshfeld_moment_muB": 0.0, "segregation_energy_eV": -0.45}}, {"form": "in place of Mo, 3.2 Å from the plane (the tightest site)", "such_places_per_nm2": 2.37, "r²SCAN": {"site_without_the_guest": {"neighbours": "13 Mo at a mean 2.90 Å", "Voronoi_volume_A3": 15.9}, "guest_to_neighbours_A": {"Mo": [2.5, 2.56, 2.63, 2.66, 2.66, 2.77, 2.79, 2.82, 3.03, 3.09]}, "guest_Voronoi_volume_A3": 15.2, "largest_move_of_the_host_A": 0.19, "guest_Bader_charge_e": -1.04, "guest_Hirshfeld_moment_muB": 0.0, "segregation_energy_eV": -0.44}}, {"form": "in place of Mo, 1.4 Å from the plane (the roomiest site)", "such_places_per_nm2": 2.37, "r²SCAN": {"site_without_the_guest": {"neighbours": "1 C at a mean 2.52 Å, 3 Si at a mean 2.62 Å and 8 Mo at a mean 3.00 Å", "Voronoi_volume_A3": 16.7}, "guest_off_that_site_A": 1.03, "guest_to_neighbours_A": {"Mo": [2.44, 2.44, 2.46, 2.54, 2.55, 2.74], "Si": [2.57, 3.19], "C": [3.16, 3.65]}, "guest_Voronoi_volume_A3": 15.6, "largest_move_of_the_host_A": 0.24, "guest_Bader_charge_e": -0.99, "guest_Hirshfeld_moment_muB": 0.0, "segregation_energy_eV": -0.4}}], "lowest_form": {"segregation_energy_eV": {"r²SCAN": -1.27, "PBEsol": -1.19, "RPBE": -1.19}, "agreement": "The methods agree on the sign. In r²SCAN, PBEsol and RPBE the interface binds the guest. They span 0.08 eV, or 6% of the largest."}, "cohesion": {"method": "The cell is parted between its two materials by 13 Å of vacuum, with a dipole correction, and relaxed. The change in the work of separation is the guest's energy on the faces less that in its lowest form at the interface (Rice and Wang's measure), so a positive one strengthens it and a negative one embrittles it. This is ideal brittle parting, with no plasticity, and it matters only as far as the guest gathers there. r²SCAN relaxed 5 of the potential's forms on the faces. Some places that would also draw an added Mo atom out of the perfect crystal aren't counted for an added guest. The two materials stay joined at the cell's second interface.", "lab_check": "This sort missed its lab check, of the sign of a guest's effect on adhesion. With the guest in the lowest form that counted on either face, r²SCAN (in some cases r²SCAN+rVV10) had the right sign in 12 of 13 cases where it lowers a measured adhesion, and in 6 of 11 where it raises one (3 of 11 before we found values on oxides' faces unsound, and stopped counting them). With the guest kept on the wire's face those were 9 of 13 and 9 of 11. Most of the measurements are loose, and a bare face can be far more reactive than a real one.", "doubts": ["Some of these results are doubtful; see the notes after them."], "with_the_guest_on_the_face_of_the_wire": {"form": "in place of Mo, in the outermost plane of the face of Mo", "r²SCAN": {"site_without_the_guest": {"neighbours": "9 Mo at a mean 2.83 Å"}, "guest_to_neighbours_A": {"Mo": [2.58, 2.6, 2.64, 2.7, 2.74, 2.75, 2.99, 3.01, 3.08]}, "largest_move_of_the_host_A": 0.15, "guest_Bader_charge_e": -1.09, "guest_Hirshfeld_moment_muB": 0.0, "change_in_work_function_eV": -0.16, "segregation_energy_eV": -2.61}, "PBEsol": {"guest_Hirshfeld_moment_muB": 0.0}, "RPBE": {"guest_Hirshfeld_moment_muB": 0.0}, "change_in_work_of_separation_eV_per_guest": {"r²SCAN": -1.35, "PBEsol": -1.17, "RPBE": -1.24}, "at_this_coverage": {"r²SCAN": {"J_m2": -0.26, "percent_of_the_clean_work": -6.2}}, "agreement": "The methods agree on the sign. In r²SCAN, PBEsol and RPBE it lowers the work of separation of the interface. They span 0.18 eV, or 13% of the largest."}, "with_the_guest_on_the_face_of_the_other_material": {"form": "added, 1.7 Å beyond the outermost plane of the face of SiC", "r²SCAN": {"guest_to_neighbours_A": {"Si": [2.37, 2.38, 2.39], "C": [3.04, 3.04, 3.06]}, "largest_move_of_the_host_A": 0.17, "guest_Bader_charge_e": -1.07, "guest_Hirshfeld_moment_muB": 0.05, "change_in_work_function_eV": 0.06, "segregation_energy_eV": -2.05}, "PBEsol": {"guest_Hirshfeld_moment_muB": 0.07}, "RPBE": {"guest_Hirshfeld_moment_muB": 0.05}, "change_in_work_of_separation_eV_per_guest": {"r²SCAN": -0.79, "PBEsol": -0.89, "RPBE": -1.11}, "at_this_coverage": {"r²SCAN": {"J_m2": -0.15, "percent_of_the_clean_work": -3.6}}, "agreement": "The methods agree on the sign. In r²SCAN, PBEsol and RPBE it lowers the work of this parting, which isn't the easiest. They span 0.32 eV, or 29% of the largest."}, "notes_on_the_results": {"doubts": ["In r²SCAN, PBEsol and RPBE, on the faces, the cell without the guest is magnetic, and the guest can change its moments."]}}, "structure": {"about": "The lowest form at the interface, relaxed in r²SCAN, in Å, from the guest outwards. The interface is normal to z.", "cell": [[-2.729, 7.718, 0.0], [-10.914, 0.0, 0.0], [0.109, -0.55, 23.147]], "atoms": "P 0.00 0.00 0.00; Mo 0.28 -0.23 2.30; Mo -0.96 -1.24 -1.87; Mo 0.86 1.35 -1.88; Mo 2.63 0.02 0.36; Mo 0.94 -2.51 0.36; Mo -2.71 0.01 0.47; Mo -0.93 2.55 0.45; Mo 1.80 -1.25 -1.86; Mo -1.87 1.34 -1.82; Mo -1.77 -2.62 0.43; Mo 1.81 2.62 0.45; Mo -2.36 1.38 2.66; Mo 0.33 2.97 2.65; Mo -0.07 0.06 -4.07; Mo -2.55 -1.77 2.66; Mo 2.82 -1.71 2.60; Mo 3.57 1.37 -1.86; Mo 0.21 -3.36 2.60; Mo -3.68 -1.23 -1.83; Mo -0.04 3.89 -1.83; Mo 3.16 1.33 2.60; Mo -3.64 2.59 0.45; Mo 3.66 -2.59 0.41; Si -0.58 1.30 4.49; Si -0.59 -1.74 4.46; Mo 0.85 -2.50 -4.06; Mo 2.66 0.07 -4.08; Mo -2.79 0.07 -4.07; Si 2.09 -0.21 4.47; Mo -0.97 2.64 -4.08; Mo 4.50 -1.23 -1.86; Mo -2.77 -3.80 -1.84; Mo -2.75 3.90 -1.84; Mo -4.59 1.35 -1.84; Mo -1.88 -2.52 -4.08; C 0.32 -0.22 5.14; Mo -4.53 -2.45 0.41; Mo 1.76 2.65 -4.09; Mo 4.49 2.64 0.42; Mo 5.32 0.11 0.32; Mo -4.89 -0.38 2.59; Si -3.32 -0.22 4.56; Si 2.13 2.85 4.52; C -2.40 1.32 5.13; C 0.32 2.85 5.12; C -2.40 -1.77 5.14; Mo 3.58 -2.51 -4.07; Si 2.11 -3.31 4.51; Mo -3.69 2.63 -4.06; C 3.04 1.30 5.10; C 0.31 -3.30 5.12; C 3.03 -1.76 5.11; Si -3.34 2.86 4.53; Mo -5.13 2.93 2.63; Mo -1.01 -1.22 -6.29; Mo 0.85 1.38 -6.33; Si -3.35 -3.32 4.53; Mo 4.49 2.64 -4.08; Mo 1.75 -1.20 -6.29; Mo -1.88 1.36 -6.29; Mo 5.39 0.07 -4.05; Si 4.87 1.30 4.49; Si 4.83 -1.77 4.48; Mo 5.42 -3.81 -1.85; Si 0.35 -0.24 7.03; Mo 5.67 -3.39 2.61; C -5.14 -0.24 5.14; Mo 3.57 1.36 -6.29; Mo -3.70 -1.20 -6.28; Mo -0.10 3.95 -6.29; Si -2.38 1.30 7.02; Si 0.34 2.84 7.01; Si -2.37 -1.79 7.02; Si 3.08 1.29 7.01; C -1.46 -0.24 7.62; Si 0.35 -3.33 7.02; Mo 4.45 -1.21 -6.29; C -5.14 2.85 5.13; C 1.27 1.30 7.63; Si 3.08 -1.79 7.01; Mo 6.31 -2.49 -4.06; Mo 2.63 3.94 -6.33; C 1.27 -1.79 7.62; Mo -4.60 1.38 -6.32; Mo -2.83 3.93 -6.33; C -1.46 2.84 7.63; C 5.76 -3.32 5.13; C -1.46 -3.35 7.62; Mo -0.03 0.11 -8.47; C 4.00 -0.24 7.62; Si -5.11 -0.25 7.03; C -4.19 1.29 7.63; Mo 0.74 -2.48 -8.46; C -4.18 -1.80 7.62; Mo -2.72 0.11 -8.54; Mo 2.74 0.11 -8.54; Mo -0.99 2.67 -8.52; Mo 1.71 2.66 -8.47; C 3.99 2.84 7.63; Si -5.11 2.83 7.02; Mo -2.01 -2.47 -8.57; C 3.99 -3.34 7.61; Mo -5.55 3.95 -6.29; Mo 3.44 -2.47 -8.57; Si -1.43 -0.26 9.52; Mo -3.75 2.66 -8.47; Si 5.80 -3.33 7.02; Si 1.29 1.29 9.54; Si 1.30 -1.81 9.53; Mo 4.47 2.67 -8.52; Si -1.44 2.83 9.54; Mo 5.42 0.11 -8.47; Si -1.43 -3.36 9.53; C -0.53 1.29 10.16; C -0.52 -1.81 10.10; Si 4.03 -0.26 9.52; C 2.23 -0.26 10.13; Si -4.17 1.28 9.54; Si -4.16 -1.81 9.53; C 0.32 0.25 -10.61; C -3.23 -0.26 10.13; Si 4.02 2.83 9.54; C 2.21 2.81 10.15; Mo 6.19 -2.48 -8.46; C -2.43 1.81 -10.36; C -2.39 -1.26 -10.49; Si 4.02 -3.35 9.52; C 2.23 -3.36 10.15; C 0.34 3.37 -10.39; C 3.03 1.81 -10.36; C 0.32 -2.80 -10.58; C 3.07 -1.26 -10.49; C -3.25 2.81 10.16; C -3.23 -3.36 10.15; Si -0.59 1.79 -11.07; Si -0.59 -1.27 -11.14; Si 2.10 0.26 -11.13; C 4.93 1.29 10.16; C 4.94 -1.81 10.10; Si 2.12 -2.80 -11.08; Si -3.35 0.26 -11.13; Si 2.14 3.37 -11.08; C -5.14 0.25 -10.61; Si -3.33 -2.80 -11.08; Si -3.32 3.37 -11.08; C -5.12 3.37 -10.39; Si 4.86 -1.27 -11.14; C 5.78 -2.80 -10.58; Si -6.04 1.79 -11.07"}, "run_times": ["relaxations with the learned potential PET-MAD, which propose the guest's sites, 3 runs (128 to 150 atoms): 111 to 424 s each on 16 vCPUs (AMD EPYC, Intel Xeon).", "r²SCAN relaxation, 17 runs (128 to 151 atoms): 177 to 872 s each on 8 vCPUs (AMD EPYC, Intel Xeon).", "r²SCAN single point, with a search for lower electronic states, in the DFT code, 5 runs (128 to 150 atoms): 340 to 931 s each on 16 vCPUs (AMD EPYC, Intel Xeon).", "r²SCAN single point, with a search for lower electronic states, in the DFT code, 3 runs (128 to 150 atoms): 34 to 99 s each on one H200.", "PBEsol stresses of the perfect crystal, for its lattice, in the DFT code (1 atoms): 5 s on 16 vCPUs (AMD EPYC).", "PBEsol single point, with a search for lower electronic states, in the DFT code, 5 runs (128 to 151 atoms): 20 to 89 s each on one H100.", "PBEsol single point, with a search for lower electronic states, in the DFT code, 3 runs (128 to 150 atoms): 18 to 75 s each on one H200.", "RPBE stresses of the perfect crystal, for its lattice, in the DFT code (1 atoms): 4 s on 16 vCPUs (AMD EPYC).", "RPBE single point, with a search for lower electronic states, in the DFT code, 5 runs (128 to 151 atoms): 21 to 57 s each on one H100.", "RPBE single point, with a search for lower electronic states, in the DFT code, 3 runs (128 to 150 atoms): 19 to 63 s each on one H200.", "r²SCAN single point, with a search for lower electronic states, in the DFT code, 12 runs (150 to 151 atoms): 33 to 107 s each on one H100.", "r²SCAN relaxation, 2 runs (150 atoms): 17 to 28 s each on one H200.", "r²SCAN relaxation, 10 runs (150 to 151 atoms): 19 to 29 s each on one H100."]}